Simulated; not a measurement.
{"formula": "ZrPdAl", "space_group": "Cmcm", "property": "plasma frequency and Fermi velocity", "method": {"name": "r²SCAN", "program": "The DFT code and BoltzTraP2 26.3.1", "known_error": "In our tests on 28 metals, its plasma frequencies missed the measured ones by 13% in the median and were mostly too high, most of all in the magnets Fe and FeSn, at 1.7 and 2.6 times the measured."}, "notes": ["BoltzTraP2 interpolated the bands from 855 irreducible k-points. The sums over the Fermi surface are at 300 K, without spin–orbit coupling. The plasma frequency is Drude's, unscreened. All electrons are taken to have one mean free path λ, which isn't calculated. Correlations that make electrons heavier are left out."], "caution": "The crystal's structure or ground state is in some doubt; see the notes after the results.", "structure": {"cell": {"a": 4.17, "b": 9.524, "c": 5.34}, "sites": [["Zr", "4c", 0, 0.2965, 0.25], ["Pd", "4c", 0, 0.5946, 0.25], ["Al", "4a", 0, 0, 0]], "relaxed_in": "r²SCAN", "starting_structure": "a calculated one from the Alexandria database"}, "values": {"plasma_frequency_eV": 4.55, "rms_fermi_velocity_1e5_m_per_s": 4.52, "resistivity_times_mean_free_path_1e-16_ohm_m2": 12.2, "lowest_plasma_frequency_eV": 3.96, "highest_plasma_frequency_eV": 5.34, "resistivity_times_mean_free_path_along_best_axis_1e-16_ohm_m2": 9.59, "resistivity_times_mean_free_path_along_worst_axis_1e-16_ohm_m2": 14.6}, "ground_state": {"method": "r²SCAN", "program": "dft", "energy_above_hull_meV_per_atom": 51, "magnetic_order": "none"}, "notes_on_the_results": {"notes": ["The plasma frequency is 5.34 eV along c, 4.24 along a and 3.96 along b, with a root mean square of 4.55. On their own k-mesh, these sums have 0.69 states per eV and atom at the Fermi level.", "The resistivity times λ is 9.59 × 10⁻¹⁶ Ω m² along c, 13.6 along a and 14.6 along b, with a harmonic mean of 12.2.", "The remaining notes are on the crystal's structure and ground state.", "The crystal lies 51 meV per atom above another structure of this formula, one built by analogy with a form of ZrPtAl, in space group P-62c."]}, "run_times": {"this_property": ["r²SCAN single point with band energies (6 atoms, 384 k-points, bands at 136 k-points): 41 s on 4 vCPUs (Intel Xeon).", "r²SCAN single point with band energies, 4 runs (6 atoms, 384 k-points): from 7 s (bands at 333 k-points) to 12 s (bands at 320 k-points) on 16 vCPUs (Intel Xeon), summing to 41 s.", "BoltzTraP2, band interpolation and Boltzmann transport, 3 runs (6 atoms, 6 bands): from 4 s (136 irreducible k-points) to 7 s (855 irreducible k-points) on 4 vCPUs (AMD EPYC), summing to 17 s.", "Together these used 15 vCPU-minutes."]}}